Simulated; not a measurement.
{"formula": "K3U2PuS6", "space_group": "C2/m", "property": "band gap", "method": {"name": "HSE06, without phonons or spin–orbit coupling", "program": "dft", "known_error": "We have no test on such magnets, and in our tests on four magnetic dioxides of actinides HSE06 missed the measured gap by 0.3 eV on average."}, "notes": ["HSE06 with spin–orbit coupling isn't set up here for magnets.", "Spin–orbit coupling, which is left out, splits a partly filled f shell, and may change this gap markedly.", "Coordinates of k are in the reciprocal axes of the conventional cell.", "The remaining notes are on the crystal's structure and ground state.", "A partly filled 5f shell has several states in r²SCAN, and a calculation can end in one that is up to 0.1 eV per atom above the lowest, with another gap and another ranking of the magnetic orders.", "The ground state's moments on uranium and plutonium are the spins alone, without the orbital moments that spin–orbit coupling brings. The real moments on uranium and plutonium, and their order, may be quite different, or they may vanish.", "r²SCAN puts the filled 5f levels of uranium and plutonium too high and the empty ones too low, which can close a gap, and then makes its magnetic order unreliable.", "r²SCAN+rVV10 can give a metal moments that are too large, or that the real one lacks, and can choose the wrong order."], "caution": "Some of these results are doubtful; see the notes after them.", "values": {"band_gap_eV": 0.6, "gap_type": "direct", "valence_top_at": "zone-boundary point k = (0, 1, 0)", "conduction_bottom_at": "zone-boundary point k = (0, 1, 0)", "least_direct_gap_eV": 0.6, "band_gap_with_spin_orbit_eV": null}, "structure": {"cell": {"a": 7.191, "b": 12.351, "c": 7.648, "beta": 108.1}, "sites": [["K", "2a", 0, 0, 0], ["K", "4g", 0, 0.3346, 0], ["U", "4h", 0, 0.1672, 0.5], ["Pu", "2d", 0, 0.5, 0.5], ["S", "4i", 0.2322, 0, 0.7073], ["S", "8j", 0.2375, 0.3326, 0.7085]], "relaxed_in": "r²SCAN+rVV10", "starting_structure": "a calculated one from the Alexandria database"}, "ground_state": {"method": "r²SCAN+rVV10", "program": "dft", "energy_above_hull_meV_per_atom": 0, "band_gap_eV": 0.0, "band_gap_with_spin_orbit_eV": 0.0, "magnetic_order": "ferromagnetic", "kind_of_order_is_decided_in_this_method": false}, "notes_on_the_results": {"notes": ["Both edges belong to the majority spin.", "HSE06's state is the lower of two that were found with the d or f orbitals filled differently, by 7 meV per atom.", "The structure was relaxed as a metal's, since r²SCAN+rVV10 leaves it no gap.", "The remaining notes are on the crystal's structure and ground state.", "The magnetic order is undecided, since an order that lay near or below parallel spins in rougher runs has no final run on this structure.", "Relaxing the crystal in its magnetic order failed or led to another order, so its structure is not its own minimum."]}, "run_times": {"this_property": ["HSE06 single point with band energies (12 atoms, 48 k-points, bands at 9 k-points, spin-polarised): 32 min on 16 vCPUs (Intel Xeon).", "HSE06 single point with band energies, 2 runs (12 atoms, 48 k-points, spin-polarised): 26 min (bands at 9 k-points) and 27 min (bands at 8 k-points) on 32 vCPUs (Intel Xeon).", "PBEsol+U single point, 2 runs (12 atoms, 8 k-points, spin-polarised): 16 to 50 s each on 4 vCPUs (Intel Xeon).", "PBEsol+U search for the lowest filling of the orbitals (12 atoms, 8 k-points, spin-polarised, light settings): 3.8 min on 4 vCPUs (Intel Xeon).", "Together these used 37 vCPU-hours."]}}